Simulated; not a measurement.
{"formula": "Ni2PtSe4", "space_group": "P-1", "property": "relaxed structure and formation energy", "method": {"name": "r²SCAN", "program": "dft", "known_error": "On compounds other than oxides and halides in our tests, it missed measured formation enthalpies by 0.06 eV per atom and volumes by 1.6% on average. Its competing phases and elements may have used any of our builds. Put on one zero, their energies agreed within 0.13 meV per atom in nine of ten, but about one magnetic run in fifty ended in another state."}, "notes": ["A learned potential took the relaxation's first steps, and DFT finished it. No distortion of lower symmetry was looked for, except any that an order of spins or orbitals brings, so the crystal may be unstable against one.", "The values with spin–orbit coupling rest on a further run, with no atom moved. All the others leave it out.", "The hull is built from a list of measured and predicted phases of these elements, in the same method. Most of those were relaxed by a learned potential and then loosely by DFT, which in a few left the potential's cell as it was.", "In our tests the cohesive energies of 22 transition metals missed by 0.4 eV per atom on average, and a compound carries its elements' errors in proportion.", "The states at the Fermi level are averaged over about 0.1 eV.", "A label such as Se1 counts that element's sites, in the structure's order.", "The formation energy is relative to ferromagnetic fcc Ni, fcc Pt and trigonal Se.", "Our list of phases has no other structure of this formula, so none was compared."], "structure": {"cell": {"a": 3.886, "b": 5.946, "c": 6.145, "alpha": 66.83, "beta": 79.27, "gamma": 84.61}, "sites": [["Ni", "2i", 0.3672, 0.3221, 0.4438], ["Pt", "1a", 0, 0, 0], ["Se", "2i", 0.0915, 0.456, 0.747], ["Se", "2i", 0.4224, 0.0354, 0.2581]], "relaxed_in": "r²SCAN", "before_relaxation": {"source": "a calculated one from the Alexandria database", "space_group": "P-1", "cell": {"a": 3.942, "b": 5.964, "c": 6.092, "alpha": 67.62, "beta": 78.48, "gamma": 84.83}, "sites": [["Ni", "2i", 0.3856, 0.3328, 0.4359], ["Pt", "1a", 0, 0, 0], ["Se", "2i", 0.0761, 0.4562, 0.7564], ["Se", "2i", 0.4199, 0.03, 0.2638]]}}, "values": {"formation_energy_eV_per_atom": -0.323, "energy_above_hull_meV_per_atom": 72, "cohesive_energy_eV_per_atom": 3.91, "band_gap_eV": 0.0, "states_at_fermi_level_per_eV_per_atom": 0.53, "unenhanced_sommerfeld_coefficient_mJ_per_K2_per_mol_of_atoms": 1.25, "density_g_per_cm3": 8.14, "volume_Å3_per_atom": 18.32, "magnetic_order": "none", "formation_energy_with_spin_orbit_eV_per_atom": -0.317, "band_gap_with_spin_orbit_eV": 0.0, "states_at_fermi_level_with_spin_orbit_per_eV_per_atom": 0.53, "dimensions_of_bonding": 3, "is_polar": false, "nearest_neighbours_Å": {"Ni–Se": 2.33, "Pt–Se": 2.54}, "neighbours": {"Ni": "5 Se at 2.33 to 2.43 Å and 1 Ni at 2.80 Å [NiSe₅ square pyramid]", "Pt": "6 Se (2 at 2.54 and 4 at 2.56 Å) [PtSe₆ octahedron, angles 81 to 99°]", "Se1": "3 Ni (1 at 2.33, 1 at 2.35 and 1 at 2.43 Å) and 1 Pt at 2.56 Å", "Se2": "2 Ni at 2.37 and 2.39 Å and 2 Pt at 2.54 and 2.56 Å"}, "shortest_distances_of_other_pairs_Å": {"Ni–Pt": 3.31, "Pt–Pt": 3.89}, "lowest_mixture_of_other_formulas": [{"formula": "NiSe", "space_group": "P6_3/mmc", "share_of_atoms": 0.571, "formation_energy_eV_per_atom": -0.348, "structure_is_from": "the Materials Project"}, {"formula": "PtSe2", "space_group": "P-3m1", "share_of_atoms": 0.429, "formation_energy_eV_per_atom": -0.458, "structure_is_from": "the Materials Project"}], "energy_above_that_mixture_meV_per_atom": 72}, "notes_on_the_results": {"notes": ["Through its 5 Se, Ni shares edges with 3 Ni and 1 Pt, and corners with 2 Ni (Ni–Se–Ni 109°) and 5 Pt. Through its 6 Se, Pt shares edges with 2 Ni and 2 Pt, and corners with 10 Ni.", "No lower state came from starting with parallel or opposed spins."]}, "run_times": {"relaxation_and_ground_state": ["The learned potential PET-OMat, first guess at the structure, which DFT may not use (7 atoms): 9 s on 4 vCPUs (AMD EPYC).", "r²SCAN single point, 5 runs (7 atoms): from 16 s (270 k-points, light settings) to 26 s (72 k-points, spin-polarised) on 4 vCPUs (AMD EPYC), summing to 1.7 min.", "r²SCAN single point, 9 runs: from 12 s (7 atoms, 270 k-points, spin-polarised, light settings) to 23 s (14 atoms, 162 k-points, spin-polarised, light settings) on 16 vCPUs (AMD EPYC), summing to 2.6 min.", "r²SCAN relaxation (7 atoms, 336 k-points, 7 steps): 19 s on 16 vCPUs (AMD EPYC).", "r²SCAN single point with band energies (7 atoms, 360 k-points, bands at 898 k-points): 20 s on 16 vCPUs (AMD EPYC).", "r²SCAN single point with density of states (7 atoms, 160 k-points, 1,280-point k-mesh for the density of states): 13 s on 16 vCPUs (AMD EPYC).", "r²SCAN+SOC single point with density of states (7 atoms, 160 k-points, 1,280-point k-mesh for the density of states): 62 s on 16 vCPUs (AMD EPYC).", "Together these used 80 vCPU-minutes."]}}